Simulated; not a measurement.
{"formula": "La2Mg3Ru2", "space_group": "C2/m", "property": "plasma frequency and Fermi velocity", "method": {"name": "r²SCAN", "program": "The DFT code and BoltzTraP2 26.3.1", "known_error": "In our tests on 28 metals, its plasma frequencies missed the measured ones by 13% in the median and were mostly too high, most of all in the magnets Fe and FeSn, at 1.7 and 2.6 times the measured."}, "notes": ["BoltzTraP2 interpolated the bands from 2880 irreducible k-points. The sums over the Fermi surface are at 300 K, without spin–orbit coupling. The plasma frequency is Drude's, unscreened. All electrons are taken to have one mean free path λ, which isn't calculated. Correlations that make electrons heavier are left out."], "caution": "The crystal's structure or ground state is in some doubt; see the notes after the results.", "structure": {"cell": {"a": 10.429, "b": 4.538, "c": 7.069, "beta": 99.53}, "sites": [["La", "4i", 0.3682, 0, 0.6399], ["Mg", "2a", 0, 0, 0], ["Mg", "4i", 0.3234, 0, 0.1365], ["Ru", "4i", 0.0774, 0, 0.6464]], "relaxed_in": "r²SCAN", "starting_structure": "a calculated one from the Alexandria database"}, "values": {"plasma_frequency_eV": 2.73, "rms_fermi_velocity_1e5_m_per_s": 3.74, "resistivity_times_mean_free_path_1e-16_ohm_m2": 27.4, "lowest_plasma_frequency_eV": 2.18, "highest_plasma_frequency_eV": 3.04, "resistivity_times_mean_free_path_along_best_axis_1e-16_ohm_m2": 22.7, "resistivity_times_mean_free_path_along_worst_axis_1e-16_ohm_m2": 36.8}, "ground_state": {"method": "r²SCAN", "program": "dft", "energy_above_hull_meV_per_atom": 73, "magnetic_order": "none"}, "notes_on_the_results": {"notes": ["The plasma frequency is 3.04 eV along b, 2.91 at 15° from the normal to the ab plane and 2.18 at 15° from a, with a root mean square of 2.73. On their own k-mesh, these sums have 0.48 states per eV and atom at the Fermi level.", "The resistivity times λ is 22.7 × 10⁻¹⁶ Ω m² at 19° from the normal to the ab plane, 26.1 along b and 36.8 at 19° from a, with a harmonic mean of 27.4.", "The remaining notes are on the crystal's structure and ground state.", "Started from a learned potential's guess instead, DFT relaxes the crystal into another form, with space group C2/m and 22.77 Å³ per atom, which is 10 meV per atom lower, and which the energy above the hull doesn't count."]}, "run_times": {"this_property": ["r²SCAN single point with band energies, 8 runs (7 atoms, 288 k-points): from 10 s (bands at 138 k-points) to 22 s (bands at 1,440 k-points) on 16 vCPUs (AMD EPYC), summing to 2.0 min.", "BoltzTraP2, band interpolation and Boltzmann transport, 4 runs (7 atoms, 4 bands): from 3 s (138 irreducible k-points) to 46 s (2,880 irreducible k-points) on 4 vCPUs (AMD EPYC), summing to 59 s.", "Together these used 35 vCPU-minutes."]}}